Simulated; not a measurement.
{"formula": "MgHgSe2", "space_group": "Pna2_1", "property": "orbital make-up of the electronic states", "method": {"name": "r²SCAN+rVV10, with Löwdin's projections of the states", "program": "our DFT code", "known_error": "In our tests on 61 crystals, our DFT code and VASP agreed within 0.05 eV on a centre and 1 point on a share nine times in ten, but another choice of orbitals often changes a share by 10 to 60% of itself, and typically moves a centre by 0.1 eV, or by 0.3 for an early metal's d and 0.7 for a metal's p."}, "notes": ["Our DFT code projects the states on free atoms' orbitals, made orthogonal by Löwdin's method, and our own script averages over energy, so counts and shares are approximate.", "A shell's centre is the mean energy of the middle 80% of its filled states, over all its element's atoms, and its marks are the means around their 10% and 90% points. Its count includes its share of the bonds, so a formally empty shell has one too.", "Energies are from the valence-band top, and states are counted down to −17 eV. A shell may have gaps between its marks, so its centre is a mean and needn't be a level. Weight in a distant band can pull a mark far out, and the centre too.", "The shares of the highest filled and the lowest empty state are means over any states that are degenerate with them. Those within 0.3 eV can differ, since a flatter band nearby can outweigh that state.", "These states are calculated without spin–orbit coupling, which would split Hg 5d and Se 4p.", "The remaining notes are on the crystal's structure and ground state.", "The gap in r²SCAN+rVV10 is typically 20 to 30% too narrow, by our tests."], "caution": "Some of these results are doubtful; see the notes after them.", "structure": {"cell": {"a": 7.405, "b": 8.5, "c": 6.979}, "sites": [["Mg", "4a", 0.084, 0.1243, 0], ["Hg", "4a", 0.0863, 0.6238, 0.0024], ["Se", "4a", 0.0766, 0.119, 0.3673], ["Se", "4a", 0.0884, 0.6323, 0.3841]], "relaxed_in": "r²SCAN+rVV10", "starting_structure": "a calculated one from the Alexandria database"}, "values": {"filled_shells": {"Hg 5d": {"electrons_per_atom": 10.0, "centre_eV": -6.08, "lower_mark_eV": -6.4, "upper_mark_eV": -4.9}, "Se 4p": {"electrons_per_atom": 5.2, "centre_eV": -1.88, "lower_mark_eV": -4.7, "upper_mark_eV": -0.5}}, "shares_within_0.3_eV_of_the_valence_band_top_percent": {"Se 4p": 90, "Hg 5d": 7, "the rest": 3}, "shares_within_0.3_eV_of_the_conduction_band_bottom_percent": {"Se 4p": 20, "the rest": 80}, "shares_of_the_highest_filled_state_percent": {"Se 4p": 90, "Hg 5d": 7, "the rest": 2}, "shares_of_the_lowest_empty_state_percent": {"Se 4p": 12, "the rest": 88}}, "ground_state": {"method": "r²SCAN+rVV10", "program": "our DFT code", "energy_above_hull_meV_per_atom": 37, "magnetic_order": "none"}, "notes_on_the_results": {"notes": ["At the conduction-band bottom the band is so light that few k-points lie near it, so the shares within 0.3 eV of it may be off by 10 points.", "The rest of the states lies in shells that aren't named, such as most elements' outer s, or in no orbital, as between the atoms. At the conduction-band bottom it is so large that the named shells are a poor description. Most metals' empty p shells aren't projected on, so their neighbours' counts and shares take in part of that weight."]}, "run_times": {"this_property": ["Our DFT code, r²SCAN+rVV10 single point with density of states (16 atoms, 48 k-points, 448-point k-mesh for the density of states): 81 s on 16 vCPUs (AMD EPYC)."]}}